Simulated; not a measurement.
{"material": "amorphous Ta₈₈Si₁₂ oxide", "nominal_atomic_percent": {"O": 70.93, "Si": 3.49, "Ta": 25.58}, "how_its_cells_were_made": "The learned potential PET-MAD-S 1.6 cooled 6 melts of about 102 atoms (starting temperature 4200 to 4500 K) at 92 to 99 K/ps, with its pressure corrected to DFT's, to 45% of their starting temperature, and then to 300 K in a few ps. VASP, in r²SCAN+rVV10 without spin, then relaxed each glass's atoms and volume at 0 K. Springs kept the hot anions from pairing. So fast a quench leaves more disorder than a real glass has, and the composition may really crystallise or unmix.", "cell": "Number 4 of 6. One cell's values scatter about the glass's.", "atoms_in_the_cell": {"O": 71, "Si": 3, "Ta": 26}, "structure": {"method": "A learned potential's quench, last relaxed in r²SCAN+rVV10 by our DFT code.", "cubic_cell_side_angstrom": 11.178, "positions_angstrom": {"O": [[3.96, 9.25, 2.51], [2.53, 1.88, 10.18], [1.43, 4.91, 11.05], [3.65, 8.15, 6.67], [8.81, 2.32, 4.2], [1.14, 2.75, 1.51], [7.39, 10.34, 1.81], [1.84, 4.63, 2.93], [9.19, 7.64, 9.31], [6.13, 2.1, 4.63], [10.0, 4.18, 2.85], [9.08, 5.91, 7.03], [9.18, 0.47, 6.5], [7.66, 6.5, 0.02], [3.76, 5.73, 10.62], [8.81, 3.09, 9.34], [3.66, 0.84, 2.34], [3.92, 6.7, 3.38], [3.72, 1.14, 5.98], [6.04, 1.57, 0.95], [0.44, 1.41, 6.0], [10.67, 1.3, 8.85], [1.6, 10.25, 9.46], [3.83, 4.68, 5.12], [6.81, 4.75, 8.39], [3.68, 3.26, 0.94], [5.19, 3.26, 6.89], [7.13, 9.15, 10.81], [2.71, 7.47, 1.13], [2.6, 7.66, 9.16], [0.83, 9.46, 1.9], [4.44, 5.67, 7.65], [6.41, 0.58, 6.66], [9.85, 9.72, 10.95], [11.15, 0.71, 0.12], [0.63, 8.09, 10.75], [7.75, 10.83, 4.38], [6.54, 6.78, 6.18], [5.7, 7.21, 9.3], [0.83, 8.02, 7.05], [4.6, 1.11, 8.91], [0.12, 6.19, 8.57], [0.05, 6.35, 1.61], [7.11, 0.08, 9.39], [9.12, 8.22, 6.23], [4.92, 10.73, 10.96], [1.34, 5.43, 5.83], [10.11, 9.42, 3.71], [2.42, 10.15, 4.46], [7.47, 7.96, 4.0], [7.36, 3.66, 2.48], [1.41, 0.87, 3.27], [1.38, 7.34, 3.85], [1.52, 10.62, 6.88], [2.41, 10.74, 0.53], [5.96, 4.49, 0.33], [10.25, 3.56, 0.25], [7.93, 2.87, 6.64], [5.31, 7.35, 1.22], [10.38, 9.69, 8.06], [10.5, 3.72, 7.35], [6.1, 9.14, 7.6], [2.05, 4.04, 8.59], [8.12, 4.91, 4.61], [4.61, 3.65, 9.37], [9.91, 6.77, 4.14], [9.17, 8.14, 1.77], [3.86, 10.08, 8.47], [2.53, 2.57, 4.53], [4.49, 3.25, 3.17], [8.42, 1.09, 0.13]], "Si": [[5.27, 4.35, 8.06], [4.0, 7.69, 2.12], [8.58, 3.77, 3.55]], "Ta": [[1.99, 6.78, 10.73], [5.76, 10.96, 8.14], [0.16, 4.41, 1.55], [0.54, 10.04, 11.15], [8.56, 4.07, 7.79], [8.29, 9.44, 3.24], [5.81, 6.31, 10.93], [10.18, 7.79, 7.72], [10.79, 0.24, 7.36], [2.01, 0.68, 5.25], [5.29, 7.42, 7.41], [10.96, 7.76, 2.98], [8.65, 8.2, 11.06], [3.01, 3.73, 10.32], [9.85, 1.92, 10.55], [2.31, 8.97, 7.75], [3.33, 0.13, 9.99], [4.49, 2.8, 5.23], [2.48, 10.47, 2.54], [5.72, 3.21, 1.65], [2.65, 2.44, 2.57], [0.77, 4.83, 7.52], [2.51, 5.73, 4.29], [8.29, 6.71, 5.31], [7.75, 1.25, 5.4], [6.79, 11.09, 0.14]]}}, "density": {"method": "The volume that VASP's r²SCAN+rVV10 gave after the learned potential's quench.", "known_error": "It was 4% from the measured density (root mean square) in 45 oxide glasses and dense films.", "g_per_cm3": 7.04}, "thermal_conductivity": {"method": "Calculated by the harmonic theory of Allen and Feldman, in r²SCAN+rVV10 without spin, by our plane-wave PAW DFT code. That relaxed the cell's atoms again at its volume, to 0.003 eV/Å, and found its force constants by perturbation theory, at 500 eV and Γ. They were interpolated to 4×4×4 wavevectors, with the long-ranged forces of the Born charges. A mode's diffusivity sums its couplings to the others by the heat flux, and we gave that sum's delta function a Gaussian's standard deviation of 1.1 meV, which is four spacings of the lower half of the modes. The modes have Bose–Einstein statistics, and the structure is frozen at every temperature. Anharmonicity, the long free paths of sound waves, any electrons' heat and a film's interfaces are left out.", "known_error": "It usually reads low, and it failed its check on films. For about 55 bulk oxide glasses at room temperature, it gave a median 0.8 of the measured value, and 0.65 to 1.1 for eight in ten. About a quarter of those were measured as diffusivities, which we multiplied by our own heat capacities. For 19 oxide and nitride films the median was 0.8 too, but that range was 0.5 to 1.6, and it predicted the changes between one laboratory's films no better than assuming none. In–Zn and In–Ga–Zn oxides read 0.45 to 0.75, and no oxide of Hf or Zr could be checked. Other temperatures are nearly unchecked, and the cold values can be much lower still, as Si₃N₄'s was at 100 K.", "at_300_k_w_per_m_k": 0.679, "along_x_y_and_z_at_300_k_w_per_m_k": [0.669, 0.684, 0.685], "by_temperature_w_per_m_k": {"100 K": 0.368, "150 K": 0.488, "200 K": 0.571, "250 K": 0.633, "300 K": 0.679, "400 K": 0.741, "500 K": 0.778, "600 K": 0.801}}, "dielectric_response": {"method": "Perturbation theory in r²SCAN+rVV10 by our DFT code, on a shifted 2×2×2 mesh, with the ions' part from the harmonic modes at Γ. One soft mode can dominate that part in a cell.", "known_error": "These weren't themselves checked against measurements. In 356 oxide cells both constants were a median 2% above those of a method in VASP, whose static constant erred by about 25% against measured oxides. That one was 1.6 to 1.8 times too high for five of nine films with much La or Zr, and only 0.4 to 0.6 of the four highest measured constants, those of Nb₂O₅, SrTa₂O₆, LaLuO₃ and a bismuth borate.", "electronic_dielectric_constant": 4.11, "static_dielectric_constant": 17.2, "mean_born_charges_e": {"O": -2.44, "Si": 4.29, "Ta": 6.17}}, "run_times": ["r²SCAN+rVV10 relaxation, perturbation theory with a field and Allen–Feldman sums in our DFT code (100 atoms): 667 s on 16 vCPUs (AMD EPYC)."]}